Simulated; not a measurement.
{"formula": "AgInI4", "space_group": "I-4", "property": "relaxed structure and formation energy", "method": {"name": "r²SCAN+rVV10", "program": "our DFT code"}, "notes": ["A learned potential took the relaxation's first steps, and DFT finished it. No distortion of lower symmetry was looked for, except any that an order of spins or orbitals brings, so the crystal may be unstable against one.", "The values with spin–orbit coupling rest on a further run, with no atom moved. All the others leave it out. In our tests on six compounds, our DFT code and VASP differed by 0.01 eV per atom on average in the coupling's effect on the formation energy.", "The hull is built from a list of measured and predicted phases of these elements, in the same method. Most of those were relaxed by a learned potential and then loosely by DFT, which in a few left the potential's cell as it was.", "In our tests the cohesive energies of 22 transition metals missed by 0.4 eV per atom on average, and a compound carries its elements' errors in proportion.", "The formation energy is relative to fcc Ag, fcc In and solid I₂.", "Our list of phases has no other structure of this formula, so none was compared.", "r²SCAN+rVV10 puts Cu's and Ag's filled d levels too high, so such a compound's gap is typically 1 to 2 eV too narrow, and can close.", "With spin–orbit coupling a gap in r²SCAN+rVV10 is usually too narrow, so it needn't be nearer the real one than the gap without."], "values": {"formation_energy_eV_per_atom": -0.501, "energy_above_hull_meV_per_atom": 0, "cohesive_energy_eV_per_atom": 2.44, "band_gap_eV": 2.21, "gap_is_direct": true, "least_direct_gap_eV": 2.21, "density_g_per_cm3": 5.05, "volume_Å3_per_atom": 40.01, "magnetic_order": "none", "formation_energy_with_spin_orbit_eV_per_atom": -0.49, "band_gap_with_spin_orbit_eV": 1.93, "least_direct_gap_with_spin_orbit_eV": 1.93, "dimensions_of_bonding": 3, "is_polar": false, "nearest_neighbours_Å": {"In–I": 2.74, "Ag–I": 2.82}, "neighbours": {"Ag": "4 I at 2.82 Å [AgI₄ tetrahedron, angles 107 to 115°]", "In": "4 I at 2.74 Å [InI₄ tetrahedron]", "I": "1 In at 2.74 Å and 1 Ag at 2.82 Å (In–I–Ag 104°)"}, "lowest_mixture_of_other_formulas": [{"formula": "InI3", "space_group": "C2/m", "share_of_atoms": 0.667, "formation_energy_eV_per_atom": -0.614, "structure_is_by_analogy": true}, {"formula": "AgI", "space_group": "P6_3mc", "share_of_atoms": 0.333, "formation_energy_eV_per_atom": -0.269, "structure_is_from": "the Materials Project"}], "energy_above_that_mixture_meV_per_atom": -3}, "structure": {"cell": {"a": 6.283, "c": 12.161}, "sites": [["Ag", "2a", 0, 0, 0], ["In", "2c", 0, 0.5, 0.25], ["I", "8g", 0.2378, 0.2261, 0.3757]], "relaxed_in": "r²SCAN+rVV10", "before_relaxation": {"source": "a calculated one, made by putting other elements into a structure from the Materials Project or the Crystallography Open Database and relaxing it with the learned potential PET-OMat", "space_group": "I-4", "cell": {"a": 6.821, "c": 12.218}, "sites": [["Ag", "2a", 0, 0, 0], ["In", "2c", 0, 0.5, 0.25], ["I", "8g", 0.235, 0.2587, 0.3777]]}}, "notes_on_the_results": {"notes": ["Through its 4 I, Ag shares corners with 4 In. Through its 4 I, In shares corners with 4 Ag.", "No moments survive from a start with parallel spins.", "The band gap is direct, at Γ."], "on_the_method": {"known_error": "On compounds with a large volume per atom in our tests, it missed measured formation enthalpies by 0.06 eV per atom and volumes by 1.7% on average. Its competing phases and elements may have used any of our builds. Put on one zero, their energies agreed within 0.13 meV per atom in nine of ten, but about one magnetic run in fifty ended in another state."}}, "run_times": {"relaxation_and_ground_state": ["Our DFT code, r²SCAN+rVV10 single point, 2 runs (6 atoms): 11 s (36 k-points, spin-polarised) and 11 s (32 k-points) on 4 vCPUs (Intel Xeon).", "Our DFT code, r²SCAN+rVV10 relaxation (6 atoms, 36 k-points, 6 steps): 18 s on 4 vCPUs (AMD EPYC).", "Our DFT code, r²SCAN+rVV10 relaxation (6 atoms, 144 k-points, 5 steps): 12 s on 16 vCPUs (AMD EPYC).", "Our DFT code, r²SCAN+rVV10 single point with band energies, 2 runs (6 atoms, 36 k-points): 9 s (bands at 3 k-points) and 18 s (bands at 62 k-points) on 4 vCPUs (AMD EPYC).", "Our DFT code, r²SCAN+rVV10+SOC single point with band energies (6 atoms, 32 k-points, bands at 8 k-points): 34 s on 4 vCPUs (Intel Xeon).", "Our DFT code, r²SCAN+rVV10+SOC single point with band energies (6 atoms, 32 k-points, with a search for the band edges over many further k-points): 8 s on 16 vCPUs (AMD EPYC).", "Together these used 12 vCPU-minutes."]}}